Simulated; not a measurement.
{"formula": "Cs2RbH3", "space_group": "P-3m1", "property": "effective masses", "method": {"name": "r²SCAN+rVV10 without spin–orbit coupling or phonons, as the bare bands' conductivity masses, averaged over each edge's carriers at 300 K", "program": "The DFT code and BoltzTraP2 26.3.1", "known_error": "In our tests against HSE06 with spin–orbit coupling, r²SCAN's mean masses were 8% off for the electrons of 12 semiconductors and 13% off for the holes of nine, which were mostly too light."}, "notes": ["A carrier's mass is the harmonic mean over directions.", "The distance to the next band is the least at one k-point, among the states within 0.1 eV of the edge.", "The remaining notes are on the crystal's structure and ground state.", "The gap in r²SCAN+rVV10 is typically 20 to 30% too narrow, by our tests."], "structure": {"cell": {"a": 4.352, "c": 10.753}, "sites": [["Cs", "2d", "1/3", "2/3", 0.3277], ["Rb", "1a", 0, 0, 0], ["H", "1b", 0, 0, 0.5], ["H", "2d", "1/3", "2/3", 0.8471]], "relaxed_in": "r²SCAN+rVV10", "starting_structure": "a calculated one from the Open Quantum Materials Database"}, "values": {"electron_mass_mₑ": 0.49, "electron_masses_by_direction_mₑ": {"in the ab plane": 0.46, "along c": 0.57}, "electron_density_of_states_mass_mₑ": 1.1, "effective_density_of_conduction_states_at_300_K_per_cm3": 2.8e+19, "conduction_bottom_at": "L", "distance_to_the_next_conduction_band_eV": 0.72, "hole_mass_mₑ": 0.86, "hole_masses_by_direction_mₑ": {"in the ab plane": 0.94, "along c": 0.74}, "hole_density_of_states_mass_mₑ": 1.3, "effective_density_of_valence_states_at_300_K_per_cm3": 3.6e+19, "valence_top_at": "A", "distance_to_the_next_valence_band_eV": 0.53}, "ground_state": {"method": "r²SCAN+rVV10", "program": "dft", "energy_above_hull_meV_per_atom": 8, "magnetic_order": "none"}, "run_times": {"this_property": ["r²SCAN+rVV10 single point with band energies (6 atoms, 81 k-points, bands at 50 k-points): 11 s on 4 vCPUs (Intel Xeon).", "r²SCAN+rVV10 single point with band energies, 4 runs (6 atoms, 81 k-points): from 5 s (bands at 184 k-points) to 10 s (bands at 320 k-points) on 16 vCPUs (Intel Xeon), summing to 30 s.", "BoltzTraP2, band interpolation and Boltzmann transport (6 atoms, 3 bands, 449 irreducible k-points): 5 s on 4 vCPUs (Intel Xeon).", "Together these used 9.1 vCPU-minutes."]}}